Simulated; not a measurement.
{"material": "amorphous SiO₂/largely crystalline HfO₂ with an oxide layer of 75% P and 25% Po", "family": "dipole layers between amorphous silica and largely crystalline hafnia", "design": {"dopant": "P", "codopant": "Po", "share": 25}, "added_cations_1e14_per_cm2": {"P": 5.44, "Po": 1.81}, "method": "Learned potentials made this structure. NEP89 quenched the two films, and PET-MAD relaxed them, and then, with every mass set to 25 u, melted the middle of the stack at 5000 K, held it at 3200 K for 4.5 ps, cooled it to 1400 K in 9 ps and then to 100 K, and relaxed it. r²SCAN at 500 eV (PAW, Γ point, dipole correction) then relaxed it for up to 12 steps, towards 0.12 eV/Å. Atoms tagged 0 stayed where the potentials put them, and those tagged 2 moved as one body. The undoped stacks' and crystalline oxides' values were calculated beforehand in the DFT code, with the same PAW files. A threshold shift is the vacuum step of a blank, which is the same stack with a layer of HfO₂, less this stack's. In trials with P alone, no chain of bonds joined the silica to the hafnia in 3 of 16 cells. The shift of such a cell is that of two separate faces with the oxide between them, and not of a bonded gate stack.", "check_against_measurements": "This method missed its check: for six elements, differences between mean shifts were 0.32 V off, where 0.25 was allowed and predicting no change gives 0.44. That supports a large change's direction, and not its size. The other quantities are unchecked. No measured shift was compared for P. No measured shift was compared for Po.", "limits": "There is no silicon channel, gate metal or fixed charge, and the layer was put at the interface by hand. The potentials have no explicit long-range electrostatics. PET-MAD's energies favour large dipoles more than r²SCAN's do, so it probably exaggerates differences between layers. The slab's free faces can set its gap. The melt's height is fixed by an assumed volume for each oxide, which the added thickness mostly repeats.", "note": "This is one small glass. Its step scatters from glass to glass by 0.6 to 1.2 V, depending on the layer, so only the mean of many is a prediction. A state's shares are as the DFT code divides it among the atoms, and another division would give other shares.", "zero_of_the_shifts": "The blank only adds HfO₂ to HfO₂, which should shift nothing, yet its vacuum step lies 0.26 ± 0.05 V from that of the stack with no layer, for an unknown cause. So the zero of these shifts is unsure by about that much, and those from the blank were mostly more negative than the measured ones.", "threshold_shift_of_all_cells_V": {"mean": -1.216, "standard_error": 0.086, "cells": 121, "mean_from_the_stack_with_no_layer": -0.967}, "r2SCAN": {"vacuum_step_hafnia_less_silica_eV": 0.272, "slab_gap_eV": 2.395, "highest_filled_state_shares": {"O": 0.94, "Si": 0.0, "Hf": 0.05, "P": 0.0, "Po": 0.0}, "lowest_empty_state_shares": {"O": 0.44, "Si": 0.0, "Hf": 0.04, "P": 0.03, "Po": 0.49}, "threshold_shift_V": -1.831, "largest_force_left_eV_per_angstrom": 0.098, "dopants": {"P": {"effective_coordination_number": 3.92, "oxygen_bond_angstrom": 1.538, "share_of_its_oxygens_on_Si": 0.09, "share_of_its_oxygens_on_Hf": 0.57}, "Po": {"effective_coordination_number": 3.73, "oxygen_bond_angstrom": 2.097, "share_of_its_oxygens_on_Si": 0.0, "share_of_its_oxygens_on_Hf": 0.25}}, "Si_O_Si_bridges": 47, "oxygens_on_one_Si": 2, "O_O_bonds": 0}, "structure_from_the_learned_potentials": {"cell_angstrom": [10.5, 10.5, 30.0], "elements": "O O Si O O O O Si Si O O Si O O O Si O O Si Si Si O O Si O O O Si O O Si Si O O O O O Si Si O O O Si Si O O Si O O Si O O O O O O O O O Si O Si Si O O O O Si Si O O Si O Hf O Hf O Hf Hf O O Hf Hf O O O O Hf O O O O O O O Hf O Hf O Hf O Hf O O Hf O O Hf O O O Hf O Hf O O O O O Hf O O O Hf O O O O Hf Hf O Hf Hf Hf O O O Hf O O O O O Hf O O P P O P O P P Po O O O O O O O O P O O O O O Po O O", "tags": "011101000101001110010010000011001100010010101110111010100001101011110111112211121121222211222112111112122111222222221111121112121221121222211222111111111111111111111111111", "positions_angstrom": [[2.293, 9.936, 7.144], [8.042, 0.546, 9.844], [5.183, 7.537, 12.089], [3.038, 5.383, 10.679], [10.026, 10.475, 7.349], [9.508, 6.986, 12.144], [7.614, 9.796, 6.04], [3.198, 8.731, 6.55], [0.568, 2.601, 8.617], [3.947, 1.205, 12.441], [9.346, 1.275, 5.252], [4.38, 10.371, 11.571], [1.461, 1.271, 8.625], [9.196, 4.045, 5.384], [5.572, 3.3, 12.417], [6.296, 6.231, 9.728], [1.379, 10.391, 18.51], [6.15, 9.936, 8.196], [1.002, 10.329, 8.044], [6.776, 3.939, 11.567], [3.392, 6.002, 7.426], [3.493, 7.612, 7.703], [6.74, 7.336, 12.612], [0.441, 7.893, 5.75], [5.853, 1.203, 6.234], [0.282, 7.858, 7.391], [1.754, 5.787, 7.492], [6.083, 5.442, 6.692], [7.77, 6.672, 10.274], [5.632, 0.302, 10.674], [0.398, 6.431, 8.202], [9.341, 2.633, 6.173], [6.066, 4.744, 10.345], [3.729, 2.905, 10.457], [2.081, 8.043, 5.478], [0.166, 2.857, 7.075], [4.703, 9.292, 6.068], [3.037, 4.141, 9.657], [6.062, 10.117, 6.58], [10.09, 9.16, 5.168], [1.232, 0.43, 11.634], [6.029, 2.026, 8.695], [2.908, 5.442, 12.291], [9.2, 10.286, 5.944], [0.863, 9.446, 9.397], [1.531, 3.752, 9.219], [1.642, 9.606, 10.788], [9.614, 5.577, 7.606], [0.393, 6.511, 9.832], [4.084, 2.791, 12.05], [9.846, 2.443, 9.649], [6.267, 6.156, 8.134], [4.09, 6.491, 12.746], [4.55, 5.86, 6.225], [1.069, 1.872, 13.648], [10.116, 6.56, 5.238], [7.469, 5.895, 5.918], [5.995, 3.833, 6.695], [8.076, 2.392, 7.153], [6.475, 0.57, 9.344], [4.768, 9.067, 12.472], [9.087, 5.544, 6.029], [8.83, 1.723, 10.66], [3.85, 4.76, 8.396], [3.218, 9.838, 10.576], [1.346, 5.892, 12.435], [5.251, 7.26, 10.464], [0.492, 6.879, 11.446], [6.465, 2.39, 7.178], [7.696, 2.764, 11.046], [1.278, 8.279, 11.612], [7.975, 6.533, 11.888], [7.853, 4.854, 19.247], [7.816, 0.542, 20.656], [4.483, 0.544, 22.822], [7.975, 1.806, 24.401], [7.475, 1.804, 14.351], [2.543, 3.477, 19.418], [1.019, 5.238, 16.899], [6.221, 2.957, 24.83], [4.256, 3.203, 15.473], [4.498, 0.227, 20.595], [9.721, 4.391, 23.299], [4.706, 9.768, 18.874], [4.482, 5.794, 22.817], [9.728, 0.515, 24.775], [0.972, 0.549, 22.818], [4.477, 7.053, 24.398], [6.062, 0.498, 16.069], [9.766, 10.393, 20.986], [9.73, 8.206, 24.828], [7.978, 8.522, 23.015], [4.48, 8.52, 23.01], [2.681, 9.915, 21.192], [9.304, 9.019, 17.404], [4.476, 1.806, 24.401], [3.109, 1.693, 20.044], [4.397, 6.008, 20.754], [6.041, 7.046, 20.631], [2.132, 2.715, 15.435], [9.637, 4.013, 17.298], [0.972, 1.806, 24.4], [0.724, 3.996, 15.256], [0.972, 3.273, 23.008], [0.974, 7.057, 24.395], [2.267, 3.49, 17.334], [2.532, 4.529, 21.173], [9.612, 3.704, 19.386], [6.232, 0.516, 24.773], [4.475, 3.268, 23.006], [2.724, 5.764, 24.76], [9.728, 9.643, 23.302], [7.971, 5.799, 22.818], [2.723, 4.387, 23.296], [7.972, 3.272, 23.01], [0.966, 5.797, 22.815], [0.67, 2.414, 19.837], [4.411, 4.422, 19.407], [6.267, 9.847, 21.253], [5.003, 9.505, 17.027], [5.763, 3.183, 17.54], [2.725, 8.204, 24.826], [2.726, 7.075, 20.635], [6.312, 3.483, 19.564], [9.747, 4.618, 21.162], [6.226, 5.764, 24.774], [6.234, 4.554, 21.246], [6.225, 8.206, 24.832], [0.947, 6.185, 20.796], [6.231, 9.639, 23.304], [7.983, 0.548, 22.82], [1.134, 0.534, 20.491], [7.924, 6.314, 20.679], [6.224, 4.391, 23.301], [5.911, 1.704, 20.372], [9.723, 2.958, 24.828], [2.725, 0.514, 24.769], [7.977, 7.054, 24.402], [2.724, 2.955, 24.826], [0.837, 5.026, 19.033], [9.789, 7.192, 20.93], [0.977, 8.523, 23.004], [9.722, 5.765, 24.77], [2.728, 9.639, 23.301], [8.309, 1.64, 16.586], [2.66, 5.818, 15.433], [7.956, 8.754, 18.166], [7.461, 0.778, 15.493], [8.139, 7.559, 19.034], [1.731, 10.478, 17.029], [1.254, 9.185, 16.287], [0.336, 0.795, 12.872], [5.352, 3.904, 16.274], [8.687, 3.401, 15.524], [10.366, 6.702, 16.236], [2.741, 6.3, 17.767], [10.499, 10.074, 13.654], [3.227, 0.068, 16.705], [1.101, 1.211, 16.353], [6.653, 4.212, 15.478], [8.226, 2.323, 19.764], [8.146, 9.988, 15.136], [3.595, 6.364, 16.506], [6.803, 8.532, 17.182], [9.555, 1.343, 12.094], [3.108, 3.884, 12.846], [4.86, 5.384, 16.65], [7.751, 4.981, 12.366], [9.923, 8.566, 15.504], [4.209, 7.744, 16.288], [7.726, 10.067, 18.913]]}, "structure_after_r2SCAN": {"cell_angstrom": [10.5, 10.5, 30.0], "elements": "O O Si O O O O Si Si O O Si O O O Si O O Si Si Si O O Si O O O Si O O Si Si O O O O O Si Si O O O Si Si O O Si O O Si O O O O O O O O O Si O Si Si O O O O Si Si O O Si O Hf O Hf O Hf Hf O O Hf Hf O O O O Hf O O O O O O O Hf O Hf O Hf O Hf O O Hf O O Hf O O O Hf O Hf O O O O O Hf O O O Hf O O O O Hf Hf O Hf Hf Hf O O O Hf O O O O O Hf O O P P O P O P P Po O O O O O O O O P O O O O O Po O O", "tags": "011101000101001110010010000011001100010010101110111010100001101011110111112211121121222211222112111112122111222222221111121112121221121222211222111111111111111111111111111", "positions_angstrom": [[2.293, 9.936, 7.144], [7.962, 0.553, 9.863], [5.109, 7.58, 12.074], [2.984, 5.443, 10.609], [10.026, 10.475, 7.349], [9.422, 6.961, 12.144], [7.614, 9.796, 6.04], [3.198, 8.731, 6.55], [0.568, 2.601, 8.617], [3.842, 1.237, 12.429], [9.346, 1.275, 5.252], [4.279, 10.407, 11.585], [1.461, 1.271, 8.625], [9.196, 4.045, 5.384], [5.509, 3.299, 12.338], [6.22, 6.298, 9.72], [0.304, 10.406, 18.472], [6.15, 9.936, 8.196], [1.002, 10.329, 8.044], [6.667, 3.986, 11.487], [3.392, 6.002, 7.426], [3.493, 7.612, 7.703], [6.661, 7.356, 12.611], [0.441, 7.893, 5.75], [5.853, 1.203, 6.234], [0.282, 7.858, 7.391], [1.754, 5.787, 7.492], [6.083, 5.442, 6.692], [7.698, 6.692, 10.277], [5.506, 0.305, 10.635], [0.398, 6.431, 8.202], [9.341, 2.633, 6.173], [5.916, 4.835, 10.338], [3.677, 2.912, 10.423], [2.081, 8.043, 5.478], [0.166, 2.857, 7.075], [4.703, 9.292, 6.068], [3.006, 4.16, 9.642], [6.062, 10.117, 6.58], [10.09, 9.16, 5.168], [0.889, 0.348, 11.622], [6.029, 2.026, 8.695], [2.836, 5.47, 12.222], [9.2, 10.286, 5.944], [0.829, 9.422, 9.368], [1.498, 3.773, 9.205], [1.502, 9.593, 10.809], [9.614, 5.577, 7.606], [0.326, 6.508, 9.823], [4.003, 2.811, 12.029], [9.832, 2.41, 9.624], [6.267, 6.156, 8.134], [3.999, 6.535, 12.7], [4.55, 5.86, 6.225], [0.75, 1.634, 13.697], [10.116, 6.56, 5.238], [7.469, 5.895, 5.918], [5.995, 3.833, 6.695], [8.076, 2.392, 7.153], [6.41, 0.567, 9.351], [4.694, 9.102, 12.468], [9.087, 5.544, 6.029], [8.723, 1.791, 10.596], [3.85, 4.76, 8.396], [3.065, 9.896, 10.648], [1.264, 5.85, 12.373], [5.195, 7.356, 10.438], [0.401, 6.857, 11.442], [6.465, 2.39, 7.178], [7.623, 2.913, 10.828], [1.184, 8.253, 11.618], [7.888, 6.535, 11.887], [6.677, 4.841, 19.125], [6.621, 0.547, 20.546], [3.265, 0.609, 22.706], [6.757, 1.871, 24.285], [6.536, 1.676, 14.108], [1.362, 3.486, 19.406], [-0.04, 5.155, 16.763], [5.003, 3.022, 24.714], [3.228, 3.196, 15.434], [3.305, 0.246, 20.491], [8.504, 4.456, 23.183], [3.555, 9.939, 18.656], [3.265, 5.859, 22.701], [8.51, 0.58, 24.659], [-0.246, 0.614, 22.702], [3.259, 7.118, 24.282], [4.961, 0.447, 15.736], [8.571, 10.41, 20.904], [8.513, 8.272, 24.712], [6.761, 8.587, 22.899], [3.262, 8.586, 22.894], [1.488, 9.929, 21.079], [8.174, 8.881, 17.285], [3.258, 1.871, 24.285], [1.915, 1.728, 20.048], [3.173, 6.047, 20.632], [4.81, 7.084, 20.462], [1.187, 2.512, 15.559], [8.496, 3.99, 17.154], [-0.245, 1.871, 24.284], [-0.24, 3.786, 15.213], [-0.246, 3.338, 22.892], [-0.243, 7.122, 24.279], [1.2, 3.448, 17.345], [1.319, 4.603, 21.078], [8.428, 3.72, 19.282], [5.014, 0.58, 24.657], [3.257, 3.333, 22.89], [1.507, 5.829, 24.644], [8.51, 9.708, 23.186], [6.753, 5.864, 22.702], [1.506, 4.452, 23.18], [6.755, 3.337, 22.894], [-0.251, 5.862, 22.699], [-0.525, 2.43, 19.75], [3.23, 4.409, 19.337], [5.058, 9.864, 21.122], [3.854, 9.584, 16.845], [4.7, 3.216, 17.476], [1.508, 8.269, 24.71], [1.501, 7.104, 20.464], [5.139, 3.494, 19.504], [8.563, 4.647, 21.035], [5.008, 5.829, 24.658], [5.067, 4.629, 21.132], [5.008, 8.27, 24.716], [-0.282, 6.228, 20.669], [5.013, 9.704, 23.188], [6.765, 0.613, 22.704], [-0.066, 0.574, 20.461], [6.682, 6.32, 20.548], [5.006, 4.456, 23.185], [4.73, 1.715, 20.29], [8.505, 3.023, 24.712], [1.508, 0.58, 24.652], [6.759, 7.119, 24.286], [1.506, 3.02, 24.71], [-0.342, 5.04, 18.883], [8.545, 7.221, 20.734], [-0.24, 8.588, 22.888], [8.504, 5.83, 24.654], [1.511, 9.704, 23.185], [7.161, 1.568, 16.422], [1.633, 5.81, 15.303], [6.792, 8.712, 18.025], [6.411, 0.692, 15.264], [6.856, 7.446, 18.794], [0.547, 10.515, 16.986], [0.193, 9.15, 16.31], [-0.05, 0.674, 12.84], [4.32, 3.927, 16.202], [7.627, 3.306, 15.427], [9.308, 6.607, 15.997], [1.672, 6.241, 17.655], [9.914, 9.968, 13.515], [2.018, 0.315, 16.532], [-0.228, 1.171, 16.338], [5.636, 4.16, 15.397], [7.051, 2.319, 19.646], [7.138, 9.898, 14.996], [2.523, 6.363, 16.4], [5.637, 8.641, 17.014], [9.3, 1.458, 12.088], [3.051, 3.936, 12.748], [3.844, 5.429, 16.507], [7.623, 4.988, 12.358], [8.934, 8.513, 15.442], [3.076, 7.78, 16.21], [6.647, 9.998, 18.827]]}, "run_times": ["melt and quench of 2 cells with the learned potential PET-MAD, 64 runs (171 atoms): 2,550 to 6,141 s each on 4 vCPUs (AMD EPYC, Intel Xeon).", "r²SCAN relaxation, 126 runs (171 atoms): 370 to 3,231 s each on 16 vCPUs (AMD EPYC, Intel Xeon).", "HSE06 single point, 4 runs (171 atoms): 713 to 1,000 s each on 16 vCPUs (AMD EPYC)."]}